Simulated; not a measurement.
{"formula": "Ag2CuMnO4", "space_group": "P2/m", "property": "refractive index and optical absorption", "method": {"name": "r²SCAN+U by independent particles, moved to HSE06's gap, without excitons, local fields, phonons or spin–orbit coupling", "program": "dft", "known_error": "We have no test on magnets, and in our tests on 54 other crystals with direct gaps over 1.2 eV, it missed the refractive index measured below the gap by 3% on average."}, "notes": ["HSE06 can hold up moments and open a false gap in a compound that is really a metal, as many with one d electron or a mixed valence are.", "The onsets share the error of HSE06's gap. In our tests on 44 magnetic insulators of 3d metals, HSE06 missed the measured gap, mostly an edge of absorption, by 0.7 eV on average, and was usually too wide.", "The remaining notes are on the crystal's structure and ground state.", "r²SCAN binds monovalent Cu in oxides too weakly against divalent Cu and the metal, by about 0.1 eV for each Cu atom in our test against measurement. So it makes Cu₂O unstable against CuO and Cu, though the real one is stable.", "r²SCAN+U can choose the wrong magnetic order, or give one to a crystal that really has none."], "caution": "Some of these results are doubtful; see the notes after them.", "values": {"refractive_index_at_long_wavelengths": 2.66, "electronic_permittivity": 7.08, "refractive_index_at_589_nm": 3.02, "refractive_index_at_589_nm_by_polarisation": {"nearly perpendicular to the ab plane": 2.81, "at 7° from a": 3.12, "along b": 3.13}, "birefringence_at_long_wavelengths": 0.165, "birefringence_at_589_nm": 0.313, "abbe_number": null, "onset_of_direct_absorption_at_1_per_μm_eV": 2.21, "onset_above_band_gap_eV": 0.51, "onset_of_direct_absorption_at_10_per_μm_eV": 2.94, "direct_absorption_at_589_nm_per_μm": 0.13, "efficiency_of_an_ideal_solar_cell_0.5_μm_thick_by_direct_absorption_percent": 14.6}, "structure": {"cell": {"a": 5.434, "b": 2.9, "c": 6.46, "beta": 109.58}, "sites": [["Ag", "1a", 0, 0, 0], ["Ag", "1e", 0.5, 0.5, 0], ["Cu", "1f", 0, 0.5, 0.5], ["Mn", "1g", 0.5, 0, 0.5], ["O", "2m", 0.1261, 0, 0.353], ["O", "2n", 0.4552, 0.5, 0.6742]], "relaxed_in": "r²SCAN+U (U = 1.7 eV on Mn)", "starting_structure": "a calculated one from the Materials Project"}, "ground_state": {"method": "r²SCAN+U", "program": "dft", "energy_above_hull_meV_per_atom": 5, "magnetic_order": "antiferromagnetic", "kind_of_order_is_decided_in_this_method": false}, "notes_on_the_results": {"notes": ["Every transition is moved up by 1.31 eV, which makes the least direct gap 1.76 eV, as in HSE06. The band gap in HSE06 is 1.71 eV, and without phonons nothing is absorbed between the two.", "The transition across r²SCAN+U's least direct gap is forbidden or nearly so: its Kane energy 2|p|²/m is under 0.01 eV. The first transition at that point whose mean Kane energy is 1 eV or more lies 2.90 eV higher.", "Direct absorption that is under 1 per μm, but can still matter in a thick piece, begins at the least direct gap of 1.76 eV.", "Some polarisation reaches 1 per μm at 2.21 eV, and at 2.32 eV all of them do, a spread of 0.11 eV. The first polarisation lies along b and the last at 8° from c, 90° apart.", "Up to 9 eV, the mean ε₂, smoothed, has a peak of 9.8 at 5.7 eV.", "Light of 589 nm lies above the direct gap, so the index there is the real part of a complex one, which we haven't tested and which can change fast with the wavelength. The mean index rises by 0.1445 from 656 to 486 nm, for an Abbe number of 14.0, which doesn't count, since the crystal absorbs at or near those wavelengths.", "Sunlight (AM1.5G) offers 22.3 mA/cm² above the band gap of 1.71 eV, of which a film 500 nm thick on a mirror, with no reflection at its front, absorbs 11.4 by direct transitions. With only the radiative loss of a perfect absorber with that gap, a film's efficiency would be 14.6%. That is as uncertain as the absorption near the edge.", "The shift exceeds the gap that it corrects, so the strength of the absorption near the edge is uncertain. Where that absorption is strong, the index is uncertain too, even at long wavelengths. In a magnet one shift for all transitions is crude, and those within an ion's own shell, which colour many such crystals, are missing.", "The remaining notes are on the crystal's structure and ground state.", "The crystal lies 5 meV per atom above another structure of this formula, one from our own calculations in space group C2/m.", "The magnetic order is undecided, since the lowest states are too close to rank with confidence.", "The gap depends on the order: in r²SCAN+U and on the same k-points, another state, with a net moment of 2.0 μB per formula unit, has no gap.", "The crystal has moments on Cu, which has no U, and in our tests on such compounds the gap in r²SCAN+U was typically a third of HSE06's."]}, "run_times": {"this_property": ["HSE06 single point with band energies (16 atoms, 40 k-points, bands at 5 k-points, spin-polarised): 65 s on 16 vCPUs (AMD EPYC).", "r²SCAN+U single point with independent-particle optics, 2 runs (16 atoms, 192 k-points, spin-polarised): 29 s (1 k-point for the optics, 29 empty bands) and 13 min (54 empty bands) on 16 vCPUs (AMD EPYC).", "Together these used 3.9 vCPU-hours."]}}